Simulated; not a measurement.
{"formula": "Sb3O6TeCl", "space_group": "Cm", "property": "spin–orbit splittings at the band edges", "method": {"name": "r²SCAN with spin–orbit coupling", "program": "dft", "known_error": "In our tests on 11 semiconductors with no atom heavier than tellurium, r²SCAN's split-off energies were typically 5% under the measured ones (in Carrier and Wei, arXiv:cond-mat/0403409), while its gaps are usually too narrow, and its spin splittings have had only one test against measurement (Sakano et al., arXiv:1205.3005)."}, "notes": ["The bands, and so the gap, were made self-consistent with spin–orbit coupling, with no atom moved.", "Coordinates of k are in the reciprocal axes of the conventional cell.", "The remaining notes are on the crystal's structure and ground state.", "The gap in r²SCAN+rVV10 is typically 20 to 30% too narrow, by our tests.", "With spin–orbit coupling a gap in r²SCAN+rVV10 is usually too narrow, so it needn't be nearer the real one than the gap without."], "values": {"r²SCAN_gap_without_the_coupling_eV": 3.14, "r²SCAN_gap_with_the_coupling_eV": 2.98, "valence_top_at": "Γ", "conduction_bottom_at": "near k = (1.01, 0.32, −0.03)", "valence_spin_splitting_meV": 0, "valence_spin_splitting_coefficient_α_eV_Å": "under 0.05", "conduction_spin_splitting_meV": 260}, "structure": {"cell": {"a": 15.379, "b": 4.084, "c": 9.275, "beta": 122.29}, "sites": [["Sb", "2a", 0, 0, 0], ["Sb", "2a", -0.0011, 0, 0.3789], ["Sb", "2a", 0.3129, 0, 0.7228], ["O", "2a", 0.3757, 0, 0.5795], ["O", "2a", 0.4428, 0, 0.356], ["O", "2a", 0.4509, 0, 0.9373], ["O", "2a", 0.8545, 0, 0.3494], ["O", "2a", 0.8625, 0, 0.7777], ["O", "2a", 0.9368, 0, 0.1356], ["Te", "2a", 0.3137, 0, 0.3434], ["Cl", "2a", 0.6573, 0, 0.36]], "relaxed_in": "r²SCAN+rVV10", "starting_structure": "a calculated one from the Materials Project"}, "ground_state": {"method": "r²SCAN+rVV10", "program": "dft", "energy_above_hull_meV_per_atom": 78, "magnetic_order": "none"}, "notes_on_the_results": {"notes": ["Without the coupling, neither edge is a threefold level that lies clear of the other bands, so no split-off energy is given.", "Spins at the valence edge: the band's two branches lie within 1 meV of each other. Near Γ they have no splitting that is linear in k, or one with a coefficient under 0.05 eV Å.", "Spins at the conduction edge: the band's two branches lie 259 meV apart, with their spins roughly along [2 0 3]. The edge is a valley away from the k-points at which time reversal makes them meet, so it has no linear coefficient. Of such points the band comes nearest to the edge at the zone-boundary point k = (1, 0, 0), 321 meV higher, near which its branches part by 2αk, with α of 0.10 eV Å roughly across [1 0 3] and next to nothing along it."]}, "run_times": {"this_property": ["r²SCAN single point, 2 runs (11 atoms): 12 s (48 k-points) and 27 s (160 k-points) on 4 vCPUs (Intel Xeon).", "r²SCAN single point with band energies (11 atoms, 48 k-points, bands at 89 k-points): 31 s on 16 vCPUs (Intel Xeon).", "r²SCAN single point with band energies, 2 runs (11 atoms, 48 k-points): 18 s (bands at 13 k-points) and 18 s (bands at 15 k-points) on 4 vCPUs (Intel Xeon).", "r²SCAN+SOC single point with band energies (11 atoms, 48 k-points, with a search for the band edges over many further k-points): 35 s on 16 vCPUs (Intel Xeon).", "Together these used 23 vCPU-minutes."]}}